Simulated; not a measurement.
{"formula": "RhPSe", "space_group": "Pca2_1", "property": "refractive index and optical absorption", "method": {"name": "r²SCAN by independent particles, moved to HSE06's gap, without excitons, local fields, phonons or spin–orbit coupling", "program": "dft", "known_error": "In our tests on 54 crystals with direct gaps over 1.2 eV, it missed the refractive index measured below the gap by 3% on average, while Abbe numbers were about a quarter too high, and absorption near the edge was often only half the measured."}, "notes": ["The onsets share the error of HSE06's gap. In our tests on 13 compounds of Ru, Rh or Os without moments, to which it gave under 2.3 eV, HSE06's gap was always wider than the measured one, by 0.35 eV on average.", "Coordinates of k are in the reciprocal axes of the conventional cell.", "The remaining notes are on the crystal's structure and ground state.", "The gap in r²SCAN is typically 20 to 30% too narrow, by our tests."], "structure": {"cell": {"a": 5.82, "b": 5.879, "c": 5.797}, "sites": [["Rh", "4a", 0.0156, 0.2307, 0], ["P", "4a", 0.1143, 0.1262, 0.3794], ["Se", "4a", 0.1136, 0.6414, 0.1061]], "relaxed_in": "r²SCAN", "starting_structure": "a calculated one from the Open Quantum Materials Database"}, "values": {"refractive_index_at_long_wavelengths": 3.93, "electronic_permittivity": 15.4, "refractive_index_at_589_nm": 5.0, "refractive_index_at_589_nm_by_polarisation": {"along a": 4.91, "along b": 5.21, "along c": 4.87}, "birefringence_at_long_wavelengths": 0.076, "birefringence_at_589_nm": 0.337, "abbe_number": null, "onset_of_direct_absorption_at_1_per_μm_eV": 2.2, "onset_above_band_gap_eV": 0.48, "onset_of_direct_absorption_at_10_per_μm_eV": 2.28, "direct_absorption_at_589_nm_per_μm": 0, "efficiency_of_an_ideal_solar_cell_0.5_μm_thick_by_direct_absorption_percent": 13.7}, "ground_state": {"method": "r²SCAN", "program": "dft", "energy_above_hull_meV_per_atom": 0, "magnetic_order": "none"}, "notes_on_the_results": {"notes": ["Every transition is moved up by 0.48 eV, which makes the least direct gap 2.20 eV, as in HSE06. The band gap in HSE06 is 1.72 eV, and without phonons nothing is absorbed between the two.", "The transition across r²SCAN's least direct gap, at a point near k = (0.41, 0.37, 0.08), is weak: its Kane energy 2|p|²/m is 0.56 eV, as a mean over polarisations (1.1 along a, 0.43 along b and 0.12 along c). The first transition at that point whose mean Kane energy is 1 eV or more lies 0.32 eV higher. But absorption is strong just above that gap, so the transition across the least direct gap doesn't describe the edge.", "Up to 9 eV, the mean ε₂, smoothed by 0.1 eV, has a peak of 27 at 3.1 eV.", "The mean index rises by 0.8152 from 656 to 486 nm, for an Abbe number of 4.9, which doesn't count, since the crystal absorbs at or near those wavelengths.", "Sunlight (AM1.5G) offers 22.0 mA/cm² above the band gap of 1.72 eV, of which a film 500 nm thick on a mirror, with no reflection at its front, absorbs 10.6 by direct transitions. With only the radiative loss of a perfect absorber with that gap, a film's efficiency would be 13.7%. With so indirect a gap a real film also absorbs with a phonon's help, as silicon does, and could be far more efficient."]}, "run_times": {"this_property": ["HSE06 single point with band energies (12 atoms, 5×5×5 k-mesh, bands at 10 k-points): 48 s on 16 vCPUs (AMD EPYC).", "r²SCAN single point with independent-particle optics (12 atoms, 96 k-points, 48-point k-mesh for the optics, 137 bands, k·p interpolation between the k-points): 62 s on 4 vCPUs (AMD EPYC).", "r²SCAN single point with independent-particle optics (12 atoms, 96 k-points, 1 k-point for the optics, 39 empty bands): 31 s on 4 vCPUs (AMD EPYC).", "Together these used 19 vCPU-minutes."]}}